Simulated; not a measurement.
{"kind": "the pinning of a ferroelectric domain wall by a point defect", "material": "HfO₂", "phase": "the polar orthorhombic phase (Pca2₁), with its long axis a, its polar and spacer layers of oxygen stacked along b, and its polar axis c. Its non-polar parent is taken as the cubic fluorite", "condition": "a bulk crystal strained across its polar axis, by −2% in both directions, with c relaxed, as in a film", "wall": "180° wall on (010), with the tetragonal pattern reversed and the polar layers in register, which is locally Pbca", "domains": "B is A under the operation (a,b,−c) about a cation's site of the cubic fluorite. The tetragonal pattern is the oxygen columns' alternating shift along a.", "route": "As the wall moves, the threefold oxygens pass through the cations' plane, into the next tetrahedron along c. A layer that is half switched shears towards the monoclinic phase, and isn't counted as a form of this wall.", "defect": "La in place of Hf, with a charge of −1", "site": "at (0, 0, 0) of the non-polar parent's cell", "method": "Plane-wave PAW DFT at 0 K, with no applied field and no zero-point energy, in our DFT code, whose builds are named with the runs below. The main method is r²SCAN+rVV10, on whose forces the structures were relaxed. The periodic cell has 168 sites and two walls, and is 34 Å long. Its vectors are held at the clean cell's, midway through a step. The defect repeats every 7.2 Å along the wall, one to 52 Å², and every energy is for that area. A uniform background balances its charge, with no correction. Its images make a charged sheet, whose field can attract a wall that is more polarisable than a domain. One wall was put at 4 places, 4.9 Å apart. At each, the defect began on its own site, wherever the switching had carried that, and its diffusion wasn't searched. Deep in a domain the defect lies 11.1 Å or more from either wall. Each time DFT relaxed it, the learned potential PET-MAD then relaxed 11 shaken copies, and DFT tried the lowest other forms that it found, and those from the wall's other places, if any. PET-MAD also relaxed up to 12 starts each time with one nearby oxygen moved by about 1 Å. DFT tried up to three low forms from those, and any like forms from the other places, short of a hop, which lowered none of the structures. A wall's stated distance leaves out any slide or lean of under a fifth of a step. At its lowest place, the host's moves and any empty site count from a clean cell whose wall lies only about there, which can shift them by 0.1 Å or more. A climbing elastic band joins each place to the next. It began on the clean wall's path, and on another too where PET-MAD found a lower one from other orders of the moving rows. The values in r²SCAN, PBEsol, LDA and HSE06 are single points on the main method's structures, stretched to each one's own lattice, which tend to agree better than separate relaxations would. Our DFT code's energies are on a shifted 2×2×1 k-mesh, at a cutoff of 540 eV (510 in HSE06). Its search for lower electronic states was on for each of those points, which were closed shells, without spin.", "numerical_checks": "For 55 cases in AlN, GaN and ZnO, a cell of 1.5 or 2 times the area, with longer columns, changed 54 bindings by 0.012 eV on average (7% of their mean size, and 0.15 eV at most, though some under 0.04 eV rose by half or more), and one by 0.22 eV, or 46% (GaN's N vacancy with a charge of +3, which took another form in the wider cell). But the barrier through the defect, less the clean wall's, fell in 46 of the 47 that have one, on average by about 100% of its mean size, and in nine enough to change its sign. For three defects in PbTiO₃, at 2.25 times the area, those two changes were 27% and 87%. For six at HfO₂'s Pbca wall, at twice the area, they were 7% and 104%, and for a charged vacancy the second changed sign. At another of HfO₂'s (010) walls three bindings fell by 8 to 38%, most for a charged vacancy that had held the wall partway through a step. So barriers, and such bindings, hold only for the cell that is named. Other walls of fluorites, and the niobates, hadn't been compared so. In 16 cases VASP's bindings on the same structures differed by 4% on average. Three times as many shaken copies changed none of 15 defects in AlN, HfO₂ and PbTiO₃ by over 1 meV, but shakes can miss a lower form altogether. Only fluorites can have had such starts, and the method says if they did. ", "series": ["The 180° wall on (010), with the tetragonal pattern reversed and the polar layers in register, which is locally Pbca, moving so that the threefold oxygens pass through the cations' plane, into the next tetrahedron along c, in HfO₂, a bulk crystal strained across its polar axis, by −2% in both directions, with c relaxed, as in a film, with a defect at (0, 0, 0) of the non-polar parent's cell, in a supercell of 168 sites, changing the defect", "The 180° wall on (010), with the tetragonal pattern reversed and the polar layers in register, which is locally Pbca, moving so that the threefold oxygens pass through the cations' plane, into the next tetrahedron along c, in HfO₂, with La in place of Hf, with a charge of −1, at (0, 0, 0) of the non-polar parent's cell, changing the biaxial strain"], "lab_check": "No measured wall energy, barrier or binding energy was found for HfO₂ or ZrO₂, so these values are unchecked. Of the first twelve 180° walls calculated in Hf₀.₅Zr₀.₅O₂, the main method's lowest is the one that is locally Pbca, which is the one that has been imaged (PMC8814215). That is a weak test, since earlier calculations agree. A preprint's line scans find more La at two of HfO₂'s walls than in the domains (arXiv:2603.15041), and our mark, set beforehand, was that La paired with a vacancy binds by over 0.05 eV at more than half of the walls. It does so at four of the six that were calculated, one of them by only 0.07 eV, and the other two give no binding, since the vacancy hops. That too is weak, as it tests only a sign, and our rule for telling a hop was settled after those runs.", "frame": "The wall lies in the xy plane, with the domain A above it and B below, and a step moves it upwards, so that B grows. From the non-polar parent, A's cations are shifted against its anions towards +x, and B's towards −x, and at a 90° wall both towards +z as well. A row is a line of atoms along x.", "meanings": "The binding energy is how far the lowest of the wall's places lies below the defect deep in the domain that it prefers. It's about zero or negative for a defect that repels the wall. The highest climb is the largest rise from any place to a later one as the wall passes, where steps beyond those calculated are taken to have the clean barrier.", "binding_energy_eV": {"r²SCAN+rVV10": 0.07, "r²SCAN": 0.066, "PBEsol": 0.062, "LDA": 0.067, "HSE06": 0.064}, "energy_deep_in_B_less_that_deep_in_A_eV": {"r²SCAN+rVV10": 0.0, "r²SCAN": -0.001, "PBEsol": -0.001, "LDA": 0.0, "HSE06": -0.001}, "clean_wall's_barrier_eV": {"r²SCAN+rVV10": 0.739, "r²SCAN": 0.758, "PBEsol": 0.724, "LDA": 0.775, "HSE06": 0.831}, "barrier_of_the_step_through_the_defect_upwards_and_downwards_eV": {"r²SCAN+rVV10": [0.819, 0.7], "r²SCAN": [0.882, 0.775], "PBEsol": [0.799, 0.691], "LDA": [0.785, 0.668], "HSE06": [0.949, 0.853]}, "highest_climb_to_pass_the_defect_upwards_and_downwards_eV": {"r²SCAN+rVV10": [0.976, 0.906], "r²SCAN": [0.987, 0.921], "PBEsol": [0.948, 0.887], "LDA": [1.01, 0.943], "HSE06": [1.054, 0.99]}, "agreement": "The methods agree on the sign of the defect's binding energy to the wall, and span 11% of the largest value. The methods disagree on the sign of the barrier of the step through the defect, as the mean of its two directions, less the clean wall's, and span 169% of the largest value. The methods agree on the sign of the highest climb to pass the defect, in the harder direction, less the clean wall's barrier, and span 6% of the largest value.", "as_the_wall_passes": {"states": ["defect deep in A", "wall 8.6 Å below the defect", "top of band 1", "wall 3.7 Å below the defect", "top of band 2", "wall 1.2 Å above the defect", "top of band 3", "wall 6.1 Å above the defect", "defect deep in B"], "energies_eV": {"r²SCAN+rVV10": [0.0, -0.006, 0.614, -0.07, 0.749, 0.049, 0.906, 0.011, 0.0], "r²SCAN": [0.0, -0.007, 0.638, -0.067, 0.815, 0.04, 0.92, 0.01, -0.001], "PBEsol": [0.0, -0.005, 0.612, -0.062, 0.737, 0.046, 0.886, 0.01, -0.001], "LDA": [0.0, -0.005, 0.651, -0.067, 0.718, 0.05, 0.943, 0.01, 0.0], "HSE06": [0.0, -0.008, 0.715, -0.066, 0.883, 0.031, 0.988, 0.01, -0.001]}}, "in_r²SCAN+rVV10": {"clean_wall_energy_mJ_per_m2": -79, "single_domain": {"lattice_Å": {"a": 5.127, "b": 4.917, "c": 5.111}, "tensile_stress_GPa": {"a": -11.0, "b": -10.3, "c": 0.0}, "change_of_polarisation_as_the_wall_passes_by_Berry_phases_µC_per_cm2": 133.8}, "deep_in_A": {"La in place of Hf": {"distances_to_the_nearest_counter_ions_Å": [2.2, 2.28, 2.34, 2.37, 2.42, 2.43, 2.44, 2.97], "Bader_charge": 2.13}, "furthest_move_of_a_host_atom": "O, by 0.36 Å"}, "deep_in_B": {"La in place of Hf": {"distances_to_the_nearest_counter_ions_Å": [2.2, 2.28, 2.35, 2.37, 2.42, 2.43, 2.44, 2.97], "Bader_charge": 2.13}, "furthest_move_of_a_host_atom": "O, by 0.36 Å"}, "at_the_lowest_of_the_wall's_places": {"La in place of Hf": {"distances_to_the_nearest_counter_ions_Å": [2.21, 2.28, 2.34, 2.36, 2.44, 2.44, 2.45, 3.02], "Bader_charge": 2.13}, "furthest_move_of_a_host_atom": "O, by 0.37 Å"}}, "from_the_last_filled_level_to_the_first_empty_one_on_the_k-mesh_deep_in_A_deep_in_B_and_at_the_lowest_place_eV": {"about": "The charged sheet bends the bands across this cell, which can narrow these by 1 eV or more, and in a squat cell its images can widen them. So they're neither the crystal's gap nor a lone defect's level.", "r²SCAN+rVV10": [4.56, 4.56, 4.58], "HSE06": [5.66, 5.66, 5.69], "with_the_walls_and_no_defect": {"r²SCAN+rVV10": 5.1, "HSE06": 6.25}}, "structure_in_r²SCAN+rVV10": {"about": "The atoms within 3.9 Å of the defect at the lowest of the wall's places, in Å from it.", "atoms": ["La 0.000 0.000 0.000", "O 0.772 -0.679 -1.955", "O -1.354 -1.399 1.181", "O 0.800 2.011 -0.894", "O 1.374 -1.496 1.206", "O -1.336 1.319 1.551", "O -2.236 0.581 -0.793", "O 1.374 1.262 1.587", "O -1.759 -1.902 -1.558", "O 0.571 -3.124 -0.762", "O 3.196 0.573 -0.832", "Hf -2.556 2.339 0.151", "Hf 2.590 2.324 0.141", "Hf 0.001 -2.493 2.442", "O 0.688 -0.715 3.381", "Hf -2.562 -0.233 2.413", "Hf 2.590 -0.232 2.408", "Hf 0.070 -2.464 -2.593", "Hf 0.025 2.671 2.383", "Hf -2.545 -0.257 -2.552", "Hf 0.061 2.682 -2.568", "Hf 2.662 -0.273 -2.576", "O -1.169 1.128 -3.402", "Hf -2.521 -2.802 0.141", "Hf 2.555 -2.787 0.151"]}, "run_times": ["r²SCAN+rVV10 relaxation of the unit cell in our DFT code, with starts or steps proposed by the learned potential PET-MAD, and its Berry phases, 2 runs (12 atoms): 73 to 84 s each on 8 vCPUs (AMD EPYC).", "r²SCAN+rVV10 relaxations and elastic bands of a clean wall in our DFT code, with starts or steps proposed by the learned potential PET-MAD and a rough term for long-range fields (84 atoms): 1,574 s on 16 vCPUs (Intel Xeon).", "r²SCAN+rVV10 single points in our DFT code, with a search for lower electronic states, 3 runs (84 to 168 atoms): 430 to 4,777 s each on 16 vCPUs (AMD EPYC, Intel Xeon).", "r²SCAN+rVV10 relaxations and elastic bands of the clean wall in the defect's cell, in our DFT code, with starts or steps proposed by the learned potential PET-MAD (168 atoms): 6,698 s on 16 vCPUs (Intel Xeon).", "r²SCAN+rVV10 relaxations of the defect with the wall at one place, in our DFT code, with starts or steps proposed by the learned potential PET-MAD, 6 runs (168 atoms): 219 to 272 s each on 16 vCPUs (AMD EPYC).", "r²SCAN+rVV10 relaxations in our DFT code, where the defect's forms at the wall's places differed, from each other's: 6 s on 16 vCPUs (AMD EPYC).", "a search by the learned potential PET-MAD for forms of the defect with one anion moved far, and r²SCAN+rVV10 relaxations in our DFT code of any low ones, 6 runs: 62 to 216 s each on 16 vCPUs (AMD EPYC, Intel Xeon).", "r²SCAN+rVV10 elastic bands of one step of the wall, in our DFT code, with starts or steps proposed by the learned potential PET-MAD, 3 runs (168 atoms): 1,212 to 2,049 s each on 16 vCPUs (AMD EPYC, Intel Xeon).", "r²SCAN relaxation of the unit cell in our DFT code, with starts or steps proposed by the learned potential PET-MAD, and its Berry phases, 2 runs (12 atoms): 61 to 83 s each on 8 vCPUs (AMD EPYC).", "r²SCAN single points in our DFT code, with a search for lower electronic states, 2 runs (168 atoms): 668 to 2,102 s each on 16 vCPUs (AMD EPYC, Intel Xeon).", "PBEsol relaxation of the unit cell in our DFT code, with starts or steps proposed by the learned potential PET-MAD, and its Berry phases, 2 runs (12 atoms): 63 to 74 s each on 8 vCPUs (AMD EPYC).", "PBEsol single points in our DFT code, with a search for lower electronic states, 2 runs (168 atoms): 288 to 1,268 s each on 16 vCPUs (Intel Xeon).", "LDA relaxation of the unit cell in our DFT code, with starts or steps proposed by the learned potential PET-MAD, and its Berry phases, 2 runs (12 atoms): 55 to 128 s each on 8 vCPUs (AMD EPYC).", "LDA single points in our DFT code, with a search for lower electronic states, 2 runs (168 atoms): 174 to 443 s each on 16 vCPUs (AMD EPYC, Intel Xeon).", "HSE06 relaxation of the unit cell in our DFT code, with starts or steps proposed by the learned potential PET-MAD, 2 runs (12 atoms): 63 to 91 s each on 8 vCPUs (AMD EPYC, Intel Xeon).", "HSE06 single points in our DFT code, with a search for lower electronic states (168 atoms): 5,855 s on 16 vCPUs (AMD EPYC).", "HSE06 single points in our DFT code, with a search for lower electronic states (168 atoms): 219 s on one H100."]}